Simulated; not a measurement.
{"formula": "Ca3ScRhO6", "space_group": "R-3c", "property": "electronic permittivity and Born charges", "method": {"name": "HSE06 perturbation theory, with the ions held, on the structure from r²SCAN", "program": "dft", "known_error": "In our tests of HSE06 on 19 crystals without moments, the electronic permittivity was typically 2% from the measured one, and at worst 35% too low."}, "notes": ["The indices and the reflectance, at normal incidence, hold well below the gap and above the vibrations, and the polarisability is by Clausius and Mossotti's relation. A single permittivity is a mean over directions, and the single index and the reflectance follow from the mean electronic permittivity. The principal indices are listed lowest first, and the birefringence is their spread.", "Tensors have x along a and y in the plane of a and b, and a Born tensor is that of the atom at its site's listed position, with a row for each direction of the field.", "The structure's stability wasn't tested in HSE06.", "The remaining notes are on the crystal's structure and ground state.", "In our tests on compounds of Rh, Ir, Pd, Pt or Au with oxygen or a halogen, the gap in r²SCAN was typically 30 to 50% narrower than HSE06's, which may itself be too wide."], "values": {"electronic_permittivity": 4.2, "refractive_index": 2.05, "principal_refractive_indices": [1.977, 1.977, 2.189], "birefringence": 0.212, "reflectance_below_the_gap": 0.118, "electronic_polarisability_Å3_per_formula_unit": 16.4, "electronic_permittivity_tensor": [[3.91, 0, 0], [0, 3.91, 0], [0, 0, 4.79]], "born_charges_e": [{"site": "Ca", "mean": 2.6, "tensor": [[2.67, 0, 0], [0, 2.81, 0.31], [0, 0.2, 2.31]]}, {"site": "Sc", "mean": 3.46, "tensor": [[2.24, 0, 0], [0, 2.24, 0], [0, 0, 5.91]]}, {"site": "Rh", "mean": 1.48, "tensor": [[1.3, -0.02, 0], [0.02, 1.3, 0], [0, 0, 1.82]]}, {"site": "O", "mean": -2.12, "tensor": [[-1.65, 0.45, -0.14], [0.35, -2.27, 0.31], [-0.25, 0.43, -2.44]]}]}, "structure": {"cell": {"a": 9.237, "c": 10.813}, "sites": [["Ca", "18e", 0.3682, 0, 0.25], ["Sc", "6a", 0, 0, 0.25], ["Rh", "6b", 0, 0, 0], ["O", "36f", 0.0227, 0.1821, 0.382]], "relaxed_in": "r²SCAN", "starting_structure": "a guess, made by putting other elements into another crystal's structure, and relaxing or resizing it with learned potentials"}, "ground_state": {"method": "r²SCAN", "program": "dft", "energy_above_hull_meV_per_atom": 0, "magnetic_order": "none"}, "run_times": {"this_property": ["HSE06 single point (22 atoms, 3×3×3 k-mesh): 30 s on 16 vCPUs (Intel Xeon).", "HSE06 DFPT permittivity and Born charges with their ground state (22 atoms, 3×3×3 k-mesh, further k-points of its own for the field's response): 76 s on 16 vCPUs (AMD EPYC).", "Together these used 28 vCPU-minutes."]}}